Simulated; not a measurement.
{"formula": "MgPtAu2", "space_group": "P4/mmm", "property": "Mössbauer parameters", "of": {"nucleus": "197Au"}, "method": {"name": "r²SCAN", "program": "dft", "known_error": "Those of linear gold(I) were 11 to 38% too small, and those of square-planar gold(III) up to 1.9 mm/s off, most of all where the measured one is near zero."}, "notes": ["Spin–orbit coupling is left out, which can move the gradients at and beside Pt and Au. In our tests it moved some heavy elements' by next to nothing, and Bi's in Bi₂Se₃ by over half."], "values": {"sites": {"Au": {"isomer_shift_mm_per_s": null, "quadrupole_splitting_mm_per_s": 1.76, "Vzz_1e21_V_per_m2": 15.4, "asymmetry": 0.7, "Vzz_axis": "at right angles to c"}}}, "structure": {"cell": {"a": 4.021, "c": 4.049}, "sites": [["Mg", "1a", 0, 0, 0], ["Pt", "1c", 0.5, 0.5, 0], ["Au", "2e", 0, 0.5, 0.5]], "relaxed_in": "r²SCAN", "starting_structure": "a calculated one from the Alexandria database"}, "ground_state": {"method": "r²SCAN", "program": "dft", "energy_above_hull_meV_per_atom": 0, "magnetic_order": "none"}, "notes_on_the_results": {"notes": ["The parameters are for atoms at rest. Velocities are for the γ ray of 77.3 keV. The splitting has the sign of eQVzz, for the ground level's tabulated quadrupole moment Q of +547 mb (Stone, IAEA, INDC(NDS)-0833, 2021).", "At Au the isomer shift comes out as +1.32 mm/s.", "By Löwdin's projections in the DFT code, Au's d orbitals hold 9.75 electrons, and dxy + dx²−y² − (dxz + dyz)/2 − dz² is −0.02, with z along the axis of Vzz. These counts move charge from anions to cations, so they compare only between sites with like neighbours, and to about 0.03 electron. A positive imbalance makes Vzz more positive, but uneven p orbitals, which aren't counted, often outweigh it.", "The isomer shift is against a source in Pt, from the density at the nucleus by a straight line that is fitted to the measured shifts of 12 sites. It misses those by nearly a fifth of their range, so the shift isn't given as a value."]}, "run_times": {"this_property": ["r²SCAN single point with electric field gradients (4 atoms, 14,896 k-points): 2.2 min on 4 vCPUs (Intel Xeon).", "r²SCAN single point with electric field gradients on a coarser k-mesh as a check (4 atoms, 5,600 k-points): 60 s on 4 vCPUs (Intel Xeon).", "r²SCAN single point (4 atoms, 3,168 k-points): 19 s on 4 vCPUs (AMD EPYC).", "Together these used 14 vCPU-minutes."]}}